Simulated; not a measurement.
{"formula": "BaLaAl", "space_group": "Imm2", "property": "magnetic ground state among collinear orders", "method": {"name": "r²SCAN", "program": "dft", "known_error": "On metals with no moment on V to Ni or in an f shell in our tests, it told rightly whether a magnet has a net moment or is an antiferromagnet in 4 of 7, gave moments to 7 of 18 that have no magnetic order, and made weak magnets' moments several times too large. Its competing phases and elements may have used any of our builds. Put on one zero, their energies agreed within 0.13 meV per atom in nine of ten, but about one magnetic run in fifty ended in another state."}, "notes": ["The moments are spins alone, and a site's is that within a sphere whose radius is about 0.4 of its atom's shortest bond.", "A label such as Ba1 counts that element's sites, in the structure's order.", "r²SCAN can give a metal moments that are too large, or that the real one lacks, and can choose the wrong order."], "caution": "Some of these results are doubtful; see the notes after them.", "values": {"magnetic_order": "antiferromagnetic", "kind_of_order_is_decided_in_this_method": false, "net_moment_μB_per_formula_unit": 0.0, "site_moments_μB": {"Ba1": [0.07, -0.07], "La1": [0.18, -0.18], "La2": [0.06, -0.06, 0.0]}, "list_of_orders": [{"order": "the ground state's order (spins opposed in half of the La1–La1 pairs at 12.16 Å)", "energy_meV_per_magnetic_atom": -4.3}, {"order": "spins opposed in all of the La1–La1 pairs at 12.16 Å", "energy_meV_per_magnetic_atom": -3.0}, {"order": "parallel spins", "energy_meV_per_magnetic_atom": 0}, {"order": "no moments", "energy_meV_per_magnetic_atom": 48}]}, "structure": {"cell": {"a": 4.237, "b": 4.837, "c": 23.462}, "sites": [["Ba", "2a", 0, 0, 0], ["Ba", "2a", 0, 0, 0.3583], ["La", "2a", 0, 0, 0.6182], ["La", "2b", 0, 0.5, 0.2465], ["Al", "2a", 0, 0, 0.1538], ["Al", "2b", 0, 0.5, 0.7245]], "relaxed_in": "r²SCAN", "starting_structure": "a calculated one from the Alexandria database"}, "ground_state": {"method": "r²SCAN", "program": "dft", "energy_above_hull_meV_per_atom": 86}, "notes_on_the_results": {"notes": ["By their coarse meshes of k-points, the list's energies can be several meV off.", "The magnetic order is undecided, since the lowest states are too close to rank with confidence. The values are for one of them. Spins are parallel out to 10.56 Å, and opposed in half of the La1–La1 pairs at 12.16 Å and in none at 12.71 Å. The spins form (001) layers 11.7 Å apart, two up and two down.", "This is the lowest state found from eight collinear starts. The list's distances and energies, per magnetic atom, are from rougher runs with fewer k-points, on the structure relaxed from parallel spins. With the two compared states relaxed and with the full k-points, this state lies 3.6 meV per magnetic atom below parallel spins. The atoms that count as magnetic here are half of the La."]}}